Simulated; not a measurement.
{"formula": "LaOS", "space_group": "I4/mmm", "property": "effective masses", "method": {"name": "r²SCAN without spin–orbit coupling or phonons, as the bare bands' conductivity masses, averaged over each edge's carriers at 300 K", "program": "The DFT code and BoltzTraP2 26.3.1", "known_error": "In our tests against HSE06 with spin–orbit coupling, r²SCAN's mean masses were 8% off for the electrons of 12 semiconductors and 13% off for the holes of nine, which were mostly too light."}, "notes": ["A carrier's mass is the harmonic mean over directions.", "The distance to the next band is the least at one k-point, among the states within 0.1 eV of the edge.", "Coordinates of k are in the reciprocal axes of the conventional cell.", "The remaining notes are on the crystal's structure and ground state.", "The gap in r²SCAN is typically 20 to 30% too narrow, by our tests."], "caution": "The crystal's structure or ground state is in some doubt; see the notes after the results.", "structure": {"cell": {"a": 4.055, "c": 15.046}, "sites": [["La", "4e", 0, 0, 0.1666], ["O", "4d", 0, 0.5, 0.25], ["S", "4e", 0, 0, 0.4302]], "relaxed_in": "r²SCAN", "starting_structure": "a calculated one from the Alexandria database"}, "values": {"electron_mass_mₑ": 1.1, "electron_masses_by_direction_mₑ": {"in the ab plane": 1.1, "along c": 0.99}, "electron_density_of_states_mass_mₑ": 1.0, "effective_density_of_conduction_states_at_300_K_per_cm3": 2.5e+19, "conduction_bottom_at": "zone-boundary point k = (0, 0, 1)", "distance_to_the_next_conduction_band_eV": 0.33, "hole_mass_mₑ": 1.1, "hole_masses_by_direction_mₑ": {"in the ab plane": 1.0, "along c": 1.1}, "hole_density_of_states_mass_mₑ": 1.7, "effective_density_of_valence_states_at_300_K_per_cm3": 5.8e+19, "valence_top_at": "zone-boundary point k = (0, 0, 1)", "distance_to_the_next_valence_band_eV": 0.0}, "ground_state": {"method": "r²SCAN", "program": "dft", "energy_above_hull_meV_per_atom": 38, "magnetic_order": "none"}, "notes_on_the_results": {"notes": ["Two bands meet at the valence top, to within 5 meV.", "The remaining notes are on the crystal's structure and ground state.", "The crystal lies 38 meV per atom above another structure of this formula, one from the Materials Project in space group Cmce."]}, "run_times": {"this_property": ["r²SCAN single point with band energies, 6 runs (6 atoms, 64 k-points): from 6 s (bands at 28 k-points) to 16 s (bands at 320 k-points) on 4 vCPUs (AMD EPYC), summing to 67 s.", "BoltzTraP2, band interpolation and Boltzmann transport (6 atoms, 4 bands, 281 irreducible k-points): 13 s on 4 vCPUs (AMD EPYC).", "Together these used 5.3 vCPU-minutes."]}}